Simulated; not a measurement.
{"formula": "Nb2Mn21B6", "space_group": "Fm-3m", "property": "relaxed structure and formation energy", "method": {"name": "r²SCAN", "program": "dft", "known_error": "On magnetic metals in our tests, it missed measured formation enthalpies by 0.08 eV per atom and volumes by 2% on average. Its competing phases and elements may have used any of our builds. Put on one zero, their energies agreed within 0.13 meV per atom in nine of ten, but about one magnetic run in fifty ended in another state."}, "notes": ["A learned potential took the relaxation's first steps, and DFT finished it. No distortion of lower symmetry was looked for, except any that an order of spins or orbitals brings, so the crystal may be unstable against one.", "The hull is built from a list of measured and predicted phases of these elements, in the same method. Most of those were relaxed by a learned potential and then loosely by DFT, which in a few left the potential's cell as it was.", "In our tests the cohesive energies of 22 transition metals missed by 0.4 eV per atom on average, and a compound carries its elements' errors in proportion.", "The states at the Fermi level are averaged over about 0.1 eV.", "A label such as Mn1 counts that element's sites, in the structure's order.", "The formation energy is relative to bcc Nb, antiferromagnetic δ-Mn (lower in r²SCAN than its usual form) and α-rhombohedral B.", "Our list of phases has no other structure of this formula, so none was compared.", "r²SCAN can give a metal moments that are too large, or that the real one lacks, and can choose the wrong order.", "r²SCAN's large moments on Mn made several metals' volumes over 5% too large in our tests."], "caution": "Some of these results are doubtful; see the notes after them.", "values": {"formation_energy_eV_per_atom": -0.155, "energy_above_hull_meV_per_atom": 91, "cohesive_energy_eV_per_atom": 4.22, "band_gap_eV": 0.0, "states_at_fermi_level_per_eV_per_atom": 0.61, "unenhanced_sommerfeld_coefficient_mJ_per_K2_per_mol_of_atoms": 1.45, "density_g_per_cm3": 7.11, "volume_Å3_per_atom": 11.32, "magnetic_order": "ferrimagnetic", "kind_of_order_is_decided_in_this_method": false, "net_moment_μB_per_formula_unit": 11.69, "dimensions_of_bonding": 3, "is_polar": false, "nearest_neighbours_Å": {"Mn–B": 2.13, "Mn–Mn": 2.42, "Nb–Mn": 2.55}, "neighbours": {"Nb": "16 Mn (4 at 2.55 and 12 at 2.99 Å)", "Mn1": "12 Mn at 2.66 Å [cuboctahedron]", "Mn2": "3 B at 2.13 Å, 9 Mn (3 at 2.53 and 6 at 2.72 Å) and 1 Nb at 2.55 Å", "Mn3": "2 B at 2.22 Å, 10 Mn (1 at 2.42, 5 at 2.66 and 4 at 2.72 Å) and 2 Nb at 2.99 Å", "B": "8 Mn (4 at 2.13 and 4 at 2.22 Å) [BMn₈ square antiprism]"}, "lowest_mixture_of_other_formulas": [{"formula": "Mn", "share_of_atoms": 0.586}, {"formula": "MnB", "space_group": "Pnma", "share_of_atoms": 0.276, "formation_energy_eV_per_atom": -0.468, "structure_is_from": "the Materials Project"}, {"formula": "NbB", "space_group": "Cmcm", "share_of_atoms": 0.138, "formation_energy_eV_per_atom": -0.851, "structure_is_from": "the Materials Project"}], "energy_above_that_mixture_meV_per_atom": 91}, "structure": {"cell": {"a": 10.949}, "sites": [["Nb", "8c", 0.25, 0.25, 0.25], ["Mn", "4a", 0, 0, 0], ["Mn", "32f", 0.3842, 0.3842, 0.3842], ["Mn", "48h", 0, 0.1718, 0.1718], ["B", "24e", 0.2799, 0, 0]], "relaxed_in": "r²SCAN", "before_relaxation": {"source": "a calculated one from the Alexandria database", "space_group": "Fm-3m", "cell": {"a": 10.632}, "sites": [["Nb", "8c", 0.25, 0.25, 0.25], ["Mn", "4a", 0, 0, 0], ["Mn", "32f", 0.3844, 0.3844, 0.3844], ["Mn", "48h", 0, 0.173, 0.173], ["B", "24e", 0.2699, 0, 0]]}}, "notes_on_the_results": {"notes": ["The magnetic order is undecided, since the lowest states are too close to rank with confidence.", "A non-collinear magnetic order, of which none was calculated, is likely to be lower.", "In its magnetic order, a distortion strains the crystal by up to 0.7% and shifts atoms by up to 0.08 Å, which is averaged out in the structure that is given."]}, "run_times": {"relaxation_and_ground_state": ["The learned potential PET-OMat, first guess at the structure, which DFT may not use (29 atoms): 8 s on 4 vCPUs (AMD EPYC).", "r²SCAN single point, 2 runs (29 atoms, 3×3×3 k-mesh, spin-polarised): 1.7 to 5.1 min each on 4 vCPUs (Intel Xeon).", "r²SCAN single point, 4 runs (29 atoms, spin-polarised, light settings): from 24 s (5×5×5 k-mesh) to 46 s (128 k-points) on 16 vCPUs (Intel Xeon), summing to 2.2 min.", "r²SCAN single point (29 atoms, 5×5×5 k-mesh, spin-polarised, light settings): 68 min on 32 vCPUs (Intel Xeon).", "r²SCAN relaxation, 14 runs (29 atoms, 5×5×5 k-mesh, spin-polarised): from 21 s (6 steps) to 13 min (9 steps) on 16 vCPUs (Intel Xeon), summing to 72 min.", "r²SCAN single point, 110 runs (spin-polarised): from 10 s to 19 min (both of those: 29 atoms, 5×5×5 k-mesh, light settings) on 16 vCPUs (Intel Xeon), summing to 4.2 h.", "r²SCAN single point, with its SCF unconverged (29 atoms, 5×5×5 k-mesh, spin-polarised, light settings): 17 min on 16 vCPUs (Intel Xeon).", "r²SCAN single point with band energies (29 atoms, 300 k-points, bands at 153 k-points, spin-polarised): 3.3 min on 16 vCPUs (Intel Xeon).", "Together these used 129 vCPU-hours."]}}